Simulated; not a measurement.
{"defect": "a dangling bond on N, backed by two Si", "passivant": "F", "place": "2.0 Å into the amorphous SiO₂ from interface 2, Si(001) under nitrided SiO₂", "stack": "nitrided SiO₂ on Si(001)", "series": ["one dangling bond's passivants (at H146, a dangling bond on N, backed by two Si) in a stack of nitrided SiO₂ on Si(001), by the passivant", "F on the dangling bonds in a stack of nitrided SiO₂ on Si(001)"], "model": "The clean cell has 262 atoms and is 12.2 × 12.2 Å in the plane. It repeats 18 Å of Si and 12 Å of amorphous SiO₂, with no vacuum. In the plane the Si has r²SCAN's lattice constant (a = 5.444 Å). The film is one small, fully bonded network of about 2.3 g/cm³, which stands in for the glass. It has six N atoms near interface 1 and three near interface 2, but its band edges and permittivity are taken as the pure oxide's. The channel's atoms with one, two and three bonds to O or N number 4, 4 and 2 at interface 1, and 4, 6 and 1 at interface 2. The cell is one of 48 networks that were annealed by switching bonds under a model of springs, with five H atoms on chosen sorts of site. The learned potential PET-MAD relaxed the lowest, and r²SCAN chose among eight for a low energy, a clean gap, a small field in the channel and a usual density. The cell was aged until 47 anneals and pushes with PET-MAD proposed nothing that r²SCAN put 0.01 eV lower. r²SCAN then relaxed its atoms and its period. A real interface has many local structures, and this is only one.", "method": "Plane-wave PAW DFT in our DFT code, with waves that fade out about a cutoff of 510 eV and end at 561, the one k-point (¼, ¼, ¼) and 0.01 eV of Gaussian smearing. The meta-GGA r²SCAN and the screened hybrid HSE06 each relaxed all the atoms, at a fixed lattice. The learned potential PET-MAD, which knows no charge, relaxed 11 starts of the bare defect and 40 with the passivant, and proposed their forms. Rough neutral single points, and then the relaxed states' orbitals, suggested which charges could be stable with the Fermi level between about -1.6 and 2.7 eV on HSE06's scale below. No charge past ±4 was tried, nor past ±2 in a cell that differs from the clean one only by an O atom or an added H. r²SCAN relaxed the likeliest forms, and any that were built by rule, with the charge +1, 0 or −1 when bare and 0 with the passivant. In each charge that the passivated one held, it also relaxed any new form among the lowest two that another learned potential found from those forms and 32 or more distortions. For the passivated defect that search had two rounds, whose starts and forms are counted together, repeats included. The second had more and other distortions, and handed up to twice as many forms to r²SCAN. HSE06 relaxed the lowest of them, and further starts. Each charge's lowest state was then solved again with a free spin and a search for lower electronic states. A charge counts only if it stays at the defect, and its periodic images are removed by this study's own solution of Komsa and Pasquarello's model for layered dielectrics. The single points are only of the charges that HSE06 holds. So small a cell can't show a shallow level. A layer's band edges are calculated apart, in the same functional on a k-mesh, and lined up by the potential at its inner atoms. They are the bulk material's, and lack a thin layer's confinement, though a monolayer's are those of the lone sheet. A crystal's have r²SCAN's shift from spin–orbit coupling, which nothing else has, and a glass's lie in the tails of its bands. No energy has vibrations or temperature.", "known_errors": "Against 10 measured activation energies of H₂'s reaction with dangling bonds and of the H's loss, with zero-point terms, HSE06 was 0.35 eV off on average (16% of their size). That missed our marks, but beat predicting no change between like cases. The others' mean misses were: HISS 0.36 eV (17%), r²SCAN 0.39 eV (18%). At the Si and Ge of a channel, its barriers counted from H₂ in the gas were on average 0.33 eV too low (21%), and its energies to free an H atom 0.48 eV too high (18%). Some of the measured barriers count from H₂ dissolved in the oxide, which could move that first error by 0.1 eV (6%) either way. Those are all in Si, SiGe, SiC or SiO₂, and no other material's, passivant's or step's energy was checked. r²SCAN's anharmonic X–H stretches were on average 2.6% from 12 measured ones, some of them on free surfaces. That failed our check, as it did no better between like cases than predicting no change. Against 10 measured levels of dangling bonds at Si and SiC under SiO₂, HSE06 was 0.58 eV off on average (28% of the gap). That failed our check, as it did no better between like cases than predicting no change. On Si its +1/0 levels were on average 0.31 eV too low (28%), and its 0/−1 levels 0.13 eV too high (12%). On SiC those of a C adatom over a second-layer C, which may not be the measured centre, were 2.01 eV too high (62%). Against 46 measured levels of main-group defects in bulk crystals, placed in the middle of such stacks' channels, HSE06 gave a value for 43, and was 0.13 eV off on average (7% of the gap). That missed our marks, but beat predicting no change between like cases. Against 24 measured levels of transition metals placed likewise, HSE06 was 0.18 eV off on average (13% of the gap). That passed our check. Against 9 measured levels in insulators, which are less surely assigned, HSE06 gave a value for 7, and was 0.54 eV off on average (8% of the insulator's calculated gap), mostly too low. That missed our marks, but beat predicting no change between like cases. Against 36 measured valence offsets at insulators, HSE06 was 0.73 eV off on average (36% of their size), mostly too low. That missed our marks, but beat predicting no change between like cases. HSE06's isotropic hyperfine couplings were a median of 22% from 9 measured ones. That missed our marks, but beat predicting no change between like cases. A 4×4 k-mesh moved r²SCAN's formation energies of seven defects by up to 0.03 eV (about 1%) in a stack on Si that is 12 Å wide, and a Si vacancy's by 0.18 eV (about 5%) in one of 11 Å. The search for forms had one round unless the method says two, and it can miss a lower one, above all in a glass. After one round, a harder search put some charge over 0.1 eV lower in r²SCAN in 18 of 70 random defects, by 0.55 eV on average (19% of those formation energies) and up to 1.3. After two, a third round did so in 8 of 50 others, by 0.47 eV on average (23% of those formation energies) and up to 1.0. A state with fewer than two unpaired electrons had our DFT code's light search for lower electronic states, and its standard one lowered none of 180 such states. In 139 defects, VASP's r²SCAN levels on the same structures differed by 0.02 eV on average (0.8% of the first layer's HSE06 gap). In 73 cases drawn at random, a wider search from another seed found a passivated form over 0.1 eV lower in r²SCAN for 21, by up to 3.44 eV (74% of its binding energy). In 69 cases, VASP's r²SCAN binding energy on the same structures differed by 0.03 eV on average (0.5%).", "notes": ["The stack was built round an H atom at this site, so a larger passivant may have less room than one that was there as the insulator grew.", "In each charge the search preferred forms in which the passivant stays as a cap on that atom. One with other bonds can be lower.", "The lone interstitial: In HSE06's charge −1 it brings the new bond Si169–F263.", "Bare: The defect may have further levels in its own layer's wider gap, since a charge whose orbital lies in the bands of Si can't be kept on it here.", "Bare: At a level outside the gap of Si, one of the two charges would in time give its carrier to those bands. It stays at the defect here, since this thin cell's gap is wider or its own atoms hold it.", "With the passivant: No other charge was run, as no form had an orbital at the defect that could take one in that range. This cell can't show a shallow level.", "With the passivant: The defect may have further levels in its own layer's wider gap, since a charge whose orbital lies in the bands of Si can't be kept on it here."], "conventions": "Edges, levels and orbitals count from each functional's own valence edge of Si, where that layer comes nearest to the bare defect, though a lone interstitial inside that layer counts from the edge at its own place. A built-in field makes that edge vary with depth, which moves any energy that changes the charge. A binding energy is what it takes to remove the passivant, and a reaction energy is negative where passivation gives energy off. An energy at an edge or at mid-gap has the Fermi level there in Si, and each defect in its lowest held charge. Atoms keep their numbers in the clean stack, added ones follow those, and z runs across the layers. Each near atom is at its periodic image nearest the defect, so a bond may cross the cell's edge. An IAO charge is an atom's charge in our DFT code's intrinsic atomic orbitals.", "band_edges_eV": {"HSE06": {"Si": {"valence": 0.0, "conduction": 1.13}, "amorphous SiO₂": {"valence": -3.78, "conduction": 3.69}}, "HISS": {"Si": {"valence": 0.0, "conduction": 1.41}, "amorphous SiO₂": {"valence": -4.28, "conduction": 4.26}}, "TASK": {"Si": {"valence": 0.0, "conduction": 1.0}, "amorphous SiO₂": {"valence": -3.58, "conduction": 4.91}}, "r²SCAN": {"Si": {"valence": 0.0, "conduction": 0.76}, "amorphous SiO₂": {"valence": -3.2, "conduction": 3.16}}, "G₀W₀ from HSE06, in the bulk crystal, on HSE06's scale, with no like correction to the defect's levels": {"known_error": "G₀W₀'s edges aren't shown to be better than the hybrids'. It has no vertex terms or vibrations, its gap of Si is 1.41 eV, or 26% over the 1.12 measured at room temperature, and a start from r²SCAN made seven crystals' gaps 6 to 15% narrower.", "Si": {"valence": -0.55, "conduction": 0.86}}}, "binding_energy_eV": {"against a free F atom": {"with both in charge 0": {"HSE06": 2.65, "HISS": 2.61}, "at the valence edge": {"HSE06": 2.42, "HISS": 2.61, "r²SCAN": 2.21}, "at mid-gap": {"HSE06": 1.85, "HISS": 1.96, "r²SCAN": 1.83}, "at the conduction edge": {"HSE06": 1.29, "HISS": 1.26, "r²SCAN": 1.45}}, "against interstitial F, as found at one place 5.5 Å into the amorphous SiO₂": {"at the valence edge, where HSE06 gives that the charge −1": {"HSE06": 0.1, "r²SCAN": -0.64}, "at mid-gap, where HSE06 gives that the charge −1": {"HSE06": -1.03, "r²SCAN": -1.4}, "at the conduction edge, where HSE06 gives that the charge −1": {"HSE06": -2.15, "r²SCAN": -2.16}}}, "reaction_energy_at_mid-gap_eV": {"exchanging atoms with F₂ molecules": {"HSE06": -1.08, "HISS": -1.31, "r²SCAN": -0.98}, "from HF, giving off 1/2 H₂": {"HSE06": 1.83, "HISS": 1.73, "r²SCAN": 1.84}}, "effect on the gap of Si": {"bare, it has the charge −1 across the gap, as a fixed charge or an ionised acceptor; with the passivant, it is neutral across the gap": ["HSE06", "r²SCAN"], "bare, it has a deep level in the gap; with the passivant, it is neutral across the gap": ["HISS"]}, "lowest_held_charges_as_the_Fermi_level_rises_through_that_gap": {"bare": {"HSE06": ["−1"], "HISS": ["0", "−1"], "TASK": ["−1"], "r²SCAN": ["−1"]}, "passivated": {"HSE06": ["0"], "HISS": ["0"], "r²SCAN": ["0"]}}, "charge_transition_levels_eV": {"bare": {"0/−1": {"HSE06": -0.24, "HISS": 0.05, "TASK": -0.67}}, "passivated": "No deep level was found."}, "agreement_of_the_functionals": {"spread_of_the_binding_energy_at_mid-gap": "0.13 eV, or 7% of HSE06's binding energy", "all_give_the_reaction_with_the_elements_one_sign": true, "all_give_one_effect_on_the_gap": false}, "bare_at_mid-gap_in_HSE06": [{"charge": "−1", "net_spin_moment_mu_B": 0, "atoms": [{"atom": "N145", "bonds_angstrom": {"Si170": 1.624, "Si167": 1.627}, "bond_angles_degrees": [130.2], "iao_charge": -1.23, "iao_charge_in_the_clean_stack": -1.08}], "largest_move_of_a_host_atom_angstrom": {"within 5 Å": 0.13, "beyond": 0.07}, "localised_orbitals": [{"eV": -0.9, "spin": "both", "filling": 1.0, "share_on_the_near_atoms": 0.63, "largest_shares": {"N145": 0.45}}, {"eV": -0.71, "spin": "both", "filling": 1.0, "share_on_the_near_atoms": 0.46, "largest_shares": {"N145": 0.33}}, {"eV": -0.67, "spin": "both", "filling": 1.0, "share_on_the_near_atoms": 0.43, "largest_shares": {"N145": 0.27}}], "included_correction_for_periodic_images_eV": 0.13}], "passivated_in_HSE06": [{"charge": "0", "net_spin_moment_mu_B": 0, "atoms": [{"atom": "F263", "bonds_angstrom": {"N145": 1.402}, "iao_charge": -0.22}, {"atom": "N145", "bonds_angstrom": {"F263": 1.402, "Si167": 1.726, "Si170": 1.731}, "bond_angles_degrees": [110.0, 111.3, 136.7], "iao_charge": -0.61, "iao_charge_in_the_clean_stack": -1.08}], "new_bonds_angstrom": {"N145–F263": 1.4}, "largest_move_of_a_host_atom_angstrom": {"within 5 Å": 0.25, "beyond": 0.05}, "included_correction_for_periodic_images_eV": 0.0, "near_atoms_angstrom": {"F263": [-0.64, 0.19, -0.21], "N145": [0.64, -0.19, 0.21], "Si167": [1.75, 1.11, -0.04], "Si170": [0.74, -1.89, 0.48], "O261": [1.38, 1.93, -1.38], "O188": [-0.34, 1.36, 2.44], "O259": [0.58, -2.62, -0.94], "O193": [-0.4, -2.53, 1.42], "O242": [-2.57, 0.26, 1.53], "O224": [1.8, 2.13, 1.22], "O256": [-1.55, 0.79, -2.54], "O257": [3.14, 0.34, -0.09], "O237": [2.16, -2.07, 1.24], "O231": [0.17, -1.15, -3.1], "O217": [-2.88, -1.66, -0.37], "Si4": [-1.78, 0.72, 2.86], "Si9": [1.19, 1.85, 2.72], "Si154": [-3.54, -0.39, 0.42], "Si149": [-3.1, 1.23, -2.24]}}], "run_times": ["r²SCAN relaxation in our DFT code, 17 runs (261 to 263 atoms): 54 to 830 s each on 16 vCPUs (AMD EPYC, AMD EPYC 9755, Intel Xeon, Intel Xeon 6975P-C).", "search of the defect's forms with the learned potential PET-MAD, 5 runs (261 to 263 atoms): 152 to 500 s each on 16 vCPUs (AMD EPYC, Intel Xeon).", "r²SCAN single point with a search for lower states in our DFT code, 3 runs (261 to 263 atoms): 115 to 362 s each on 16 vCPUs (AMD EPYC, AMD EPYC 9755).", "r²SCAN rough single points on the proposed forms in our DFT code, 7 runs (261 to 263 atoms): 41 to 449 s each on 16 vCPUs (AMD EPYC, Intel Xeon, Intel Xeon 6975P-C).", "HSE06 relaxation in our DFT code, 3 runs (261 to 262 atoms): 17 to 28 s each on one H200.", "HSE06 single point with a search for lower states in our DFT code, 3 runs (261 to 262 atoms): 33 to 53 s each on one H200.", "HSE06 relaxation in our DFT code, 2 runs (261 to 262 atoms): 28 to 31 s each on one H100.", "HISS single point with a search for lower states in our DFT code, 3 runs (261 to 262 atoms): 62 to 87 s each on one H200.", "TASK single point with a search for lower states in our DFT code, 3 runs (261 to 262 atoms): 135 to 449 s each on 16 vCPUs (AMD EPYC).", "r²SCAN relaxation in our DFT code, 2 runs (262 atoms): 10 to 20 s each on one H100.", "relaxations with a learned potential, and not DFT, 4 runs (262 to 263 atoms): 6 to 15 s each on one shared H100.", "r²SCAN single point with a search for lower states in our DFT code (262 atoms): 15 s on one H100.", "HSE06 single point with a search for lower states in our DFT code (262 atoms): 36 s on one H100.", "HISS single point with a search for lower states in our DFT code (262 atoms): 76 s on one H100.", "HSE06 relaxation in our DFT code (263 atoms): 633 s on 16 vCPUs (Intel Xeon).", "HSE06 single point with a search for lower states in our DFT code (263 atoms): 2,013 s on 32 vCPUs (Intel Xeon)."]}